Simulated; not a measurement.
{"formula": "Ca2TaNbN4", "space_group": "P2/m", "property": "optical response and colour of a metal", "method": {"name": "r²SCAN", "program": "dft", "known_error": "In our tests on 21 metals, its reflectance near 633 nm missed the measured one by 4 percentage points in the median, but by 19 to 28 in copper, TiN and AuAl₂, and in an earlier test by 38 in VN."}, "notes": ["The spectrum is that of independent particles, without local fields or spin–orbit coupling. The free electrons' damping isn't calculated, but taken as 0.1 eV. The transitions between bands are smeared by 0.1 eV, and their lifetimes, which would smooth peaks and dips, are left out.", "A reflectance is a flat surface's at normal incidence, and the colour is that of its mirror reflection in daylight. They and ε are means over polarisations. The film is free-standing and has that mean ε, and the sunlight is AM1.5G. The sphere is far smaller than the wavelength, and a value for a range is a mean over photon energy. The dip is the lowest clear local minimum from 390 to 750 nm, and its place is only rough.", "The lowest plasmon is taken as the first energy at which ε₁ rises through zero with an ε₂ under 2, or under 5 if that zero is sharp. The strongest peak of energy loss can lie far higher."], "structure": {"cell": {"a": 5.494, "b": 3.167, "c": 5.84, "beta": 108.27}, "sites": [["Ca", "1a", 0, 0, 0], ["Ca", "1e", 0.5, 0.5, 0], ["Ta", "1f", 0, 0.5, 0.5], ["Nb", "1g", 0.5, 0, 0.5], ["N", "2m", 0.2332, 0, 0.7127], ["N", "2n", 0.2578, 0.5, 0.2859]], "relaxed_in": "r²SCAN", "starting_structure": "a calculated one from the Alexandria database"}, "values": {"unscreened_plasma_energy_of_free_electrons_eV": 4.83, "least_unscreened_plasma_energy_over_polarisations_eV": 3.59, "polarisation_of_plasmon_and_onset": "in the direction in which the crystal conducts best", "lowest_plasmon_eV": 1.85, "interband_onset_eV": null, "width_of_clear_window_above_plasmon_eV": 0.0, "reflectance_percent": {"450 nm": 31, "550 nm": 29, "633 nm": 17, "650 nm": 18}, "permittivity_at_633_nm": {"ε1": 4.1, "ε2": 1.7}, "dip_in_reflectance": {"wavelength_nm": 630, "reflectance_percent": 17}, "interband_ε2": {"0.5 eV": 5.6, "0.75 eV": 3.7, "1 eV": 2.7, "1.25 eV": 1.7, "1.5 eV": 1.7, "2 eV": 1.4, "3 eV": 7.4, "5 eV": 3.4}, "colour_CIELAB": {"L*": 58, "a*": -13, "b*": -7, "C*": 14}, "sunlight_absorbed_by_an_opaque_piece_percent": 54, "daylight_through_a_10_nm_film_percent": 59, "width_of_hyperbolic_range_eV": 0.34, "absorption_of_a_small_sphere_in_water_um2_per_um3": {"400 to 700 nm": 15, "700 to 1350 nm": 20}, "mean_interband_ε2_from_800_to_2500_nm": 2.8}, "ground_state": {"method": "r²SCAN", "program": "dft", "energy_above_hull_meV_per_atom": 36, "magnetic_order": "none"}, "notes_on_the_results": {"notes": ["The free electrons' plasma energy is 4.83 eV (5.4 along b, 5.3 along a and 3.6 perpendicular to the ab plane). The plasmon is given for light polarised in the direction in which the crystal conducts best. With the transitions between bands, the lowest plasmon lies at 1.85 eV, where that polarisation's ε₁ rises through zero and ε₂, with the free electrons' part, is 2.2. With such a loss a zero counts only if its width is under a fifth of its energy, and this one's width is 0.32 eV.", "Up to 8 eV, the mean ε₂ of the transitions between bands has a local peak of 7.6 at 2.5 eV. For light polarised in the direction in which the crystal conducts best, the ε₂ of the transitions between bands is already over 1 at 0.3 eV, the lowest energy that is looked at, so no onset is given. It is over 1 at the plasmon, so no clear window, in which it would stay under 1, opens there.", "At 633 nm, by axis, ε is 1.6 + 2.0i along b, 1.6 + 2.6i along a and 8.9 + 0.35i perpendicular to the ab plane. Depending on the polarisation, the reflectance runs from 10 to 25%, a contrast of 14 points by the unrounded values.", "Between 0.5 and 5 eV, a small sphere of it in water absorbs with its most prominent peak at 1.61 eV, where its cross-section for each volume is 36 μm² per μm³ and ε is −3.3 + 2.8i for the polarisation that absorbs most. The sphere's plasmon needs ε₁ near −3.5 and a small ε₂.", "From 1.30 eV to 1.64 eV the crystal is hyperbolic: ε₁ is negative for one polarisation and positive for another, and in both larger in size than ε₂. The loss matters least at 1.36 eV, where ε is −8.5 + 3.5i along b and 1.7 + 0.63i perpendicular to the ab plane. Its lower end is set by the positive ε₁, and just beyond it ε is 0.68 + 0.74i perpendicular to the ab plane. Its upper end is set by the negative ε₁, and just beyond it ε is −2.7 + 2.7i along b."]}, "run_times": {"this_property": ["r²SCAN single point with independent-particle optics (8 atoms, 616 k-points, 308-point k-mesh for the optics, 86 bands, k·p interpolation between the k-points): 57 s on 4 vCPUs (AMD EPYC)."]}}